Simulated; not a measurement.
{"film": "amorphous In–Ga–Zn oxide (In:Ga:Zn = 1:4:1)", "defect": "one added H", "method": "Plane-wave PAW DFT in VASP 6.6.1, with the potentials In_d, Ga_d_GW, Zn, O and H, at 450 eV, in a periodic amorphous cell of about 72 metal atoms, made self-consistent at the one k-point (¼, ¼, ¼). Each run begins with a rough one in PBEsol, which in a charged cell gives a BRMIX warning, as it starts from neutral atoms. Every run is a single point at a structure that r²SCAN relaxed in our DFT code, in a cell that a learned potential had quenched. A defect's structure is a minimum from a search about one site. It needn't be the lowest there, nor its charge the stable one. The cell has one defect for about 100 O, and a uniform background cancels any charge. Its O are matched to the perfect film's by the least movement, which also names any vacant site, and a distance from the defect is from the nearest of that site and its H. r²SCAN and LAK are meta-GGAs, and HSE06 is a screened hybrid. A shift is a core electron's binding energy, as XPS sees it, less its element's mean in the perfect cell. An initial-state shift has no hole, and is that of the depth of r²SCAN's 1s level, for the metals too. A shift with the hole comes from the cost in total energy of taking an electron from one atom's O 1s, In 3d, Ga 2p or Zn 2p shell and out of the cell, while the valence electrons relax, without spin, and the atoms and the other core electrons are held. That cost less the 1s level's depth is set against its mean over eight O, or two atoms of that metal, drawn at random from the perfect cell, and the difference is added to the initial-state shift. A defect's cell is aligned with the perfect one on the levels of the half of the atoms that lie furthest from the defect. The atoms described are any hydroxyl's O, the nearest metal to any H on metal and, where electrons are trapped, the nearby metal or pair of metals whose spheres gain most s electrons in r²SCAN. Beside an H, those must also match the metals that hold the electrons in our DFT code. If that leaves no O or no metal, the most changed one is added, which is that within 4 Å whose 1s level the defect moves most, up or down. In, Ga and Zn count as bonded to O within 2.65, 2.35 and 2.5 Å, and to H within 2.45, 2.2 and 2.25, and H to O within 1.3.", "film's_making": "The film is modelled by 8 cubic, periodic and stoichiometric cells of 174 atoms, with no surface and no hydrogen of their own. A learned potential cooled each from a melt, at 10 K/ps from 1,900 to 700 K, at no pressure. r²SCAN relaxed the cells to zero pressure, though a cube keeps a shear stress of about 1 GPa, and aged them: it put a vacancy (neutral, and +2) or a proton at each O, or a hydride beside each metal atom, relaxed, undid that and relaxed again, and kept any form that was over 0.04 eV lower with no O–O or metal–metal bond. A wider search can still find lower ones. A sputtered or ALD film isn't made so, and its structure may differ.", "known_errors": "An initial-state shift can have the wrong sign beside a defect: in our first 450 or so defects, r²SCAN's hole added 0.4 to 1.0 eV at a hydroxyl, and took 0.3 to 1.0 eV from a metal with trapped electrons, 0.2 ± 0.1 from a hydride's metal and 0.1 ± 0.2 from an O beside a vacancy. Beside a charged defect that was alone, with no free carriers, the shifts would be roughly 0.2 eV higher for each positive charge and lower for each negative one, which can be 100% of them, and that isn't added. The few drawn atoms leave the zero of the shifts with a hole unsure by about 0.04 eV, or 8% of a shift of 0.5 eV. In five defects' cells, a cutoff of 600 eV or four k-points moved r²SCAN's shifts by at most 0.01 eV, or 2% of their mean size. Between gases, such shifts were within about 5% of those of PySCF with all electrons, though each metal had only two or three gases. No larger cell was tried, and no second code has repeated a film.", "lab_check": "Against hydroxyls' measured O 1s shifts in eight crystalline hydroxides and oxyhydroxides, r²SCAN's were 14% (0.16 eV) off on average, mostly too small, which passes our bar of 25%. LAK's and HSE06's were 12% off. In amorphous InGaZnO₄, ZnGa₂O₄ and ZnAl₂O₄, seven separations of O 1s from a metal's line, less the same in that metal's own oxide, were 92% (0.23 eV) off in r²SCAN, which misses that bar, though the sources themselves scatter by 0.1 to 0.3 eV. The shifts of metal–metal bonds in GaSe and InSe had the right sign and were 33% too small, but are too few for a test. No shift at a vacancy or a hydride was checked.", "series": "XPS shifts: added H atoms in amorphous In–Ga–Zn oxide (In:Ga:Zn = 1:4:1)", "cell": {"name": "cell 2, site 75", "atoms_with_no_defect": "In12 Ga48 Zn12 O102", "side_Å": 12.82, "film's_density_g/cm³": 5.53}, "charge": "+1", "hydrogen_is": "a hydroxyl", "atoms_within_4_Å_of_the_defect_or_described_below,_by_their_numbers_in_this_cell,_xyz_in_Å": "H 174: 0.00 0.00 0.00; O 97: -0.41 0.87 0.14; O 113: -1.91 -1.48 -0.12; O 75: 0.59 -1.77 -1.54; In 9: 1.17 2.10 -0.67; In 8: -2.26 -0.09 1.41; O 115: 1.83 0.86 -2.17; Ga 27: -0.91 -2.70 -1.05; O 168: 2.54 1.49 0.93; In 6: -2.54 -0.46 -1.85; In 11: 0.62 -0.43 -3.26; O 144: 1.83 -1.90 2.09; O 167: -1.30 -1.02 3.07; O 125: -1.32 0.62 -3.20; Ga 57: 1.61 2.11 2.34; O 119: -2.05 1.77 2.38; O 133: -3.59 0.65 -0.24; O 135: 0.44 3.39 1.41; Ga 58: -1.42 3.15 1.37; Ga 56: 0.30 -1.93 3.19; O 103: 0.74 1.15 3.61; Ga 46: 2.24 -2.56 -1.87; O 163: -0.07 3.40 -1.99; O 127: 3.54 -1.47 -1.12", "atoms": [{"line": "O 1s of atom 97", "is": "a hydroxyl's O", "neighbours_(and_how_many_O_each_metal_has)": "In at 2.16 Å (6 O), In at 2.45 Å (6 O); H at 0.970 Å", "from_the_defect_Å": 0.97, "in_the_perfect_film": "Ga at 1.93 Å (5 O), In at 2.11 Å (6 O), In at 2.27 Å (6 O)", "moved_from_there_Å": 0.58, "initial-state_shift_in_r²SCAN_eV": 0.13, "of_which_the_change_from_the_perfect_film_eV": 1.07, "shift_with_the_hole_eV": {"r²SCAN": 0.59, "LAK": 0.73, "HSE06": 0.57}}, {"line": "Ga 2p of atom 58", "is": "the most changed metal within 4 Å", "neighbours": "O at 1.82, 1.87, 1.88 and 1.88 Å; nearest metal Ga at 2.87 Å", "from_the_defect_Å": 3.72, "in_the_perfect_film": "O at 1.89, 1.92, 1.93, 1.97 and 2.00 Å; nearest metal Ga at 2.96 Å", "moved_from_there_Å": 0.29, "initial-state_shift_in_r²SCAN_eV": 0.32, "of_which_the_change_from_the_perfect_film_eV": 0.56, "shift_with_the_hole_eV": {"r²SCAN": 0.34, "LAK": 0.34, "HSE06": 0.34}}], "other_atoms_within_4_Å": {"columns": "the atom (and its neighbours), its distance from the defect in Å, its initial-state shift in r²SCAN, and the change in that from the perfect film, in eV", "rows": ["O 113 (In2Ga) 2.42 -0.24 0.08", "O 75 (InGa2) 2.42 0.03 0.15", "In 9 (6 O) 2.50 -0.33 0.10", "In 8 (6 O) 2.67 -0.06 0.23", "O 115 (In2Ga) 2.97 -0.68 -0.02", "Ga 27 (4 O) 3.04 -0.20 0.09", "O 168 (InGaZn) 3.08 -0.17 0.14", "In 6 (5 O) 3.18 0.42 0.06", "In 11 (6 O) 3.34 -0.27 0.05", "O 144 (Ga2Zn) 3.37 0.18 0.02", "O 167 (InGa2) 3.48 0.28 0.10", "O 125 (In2GaZn) 3.52 0.29 0.06", "Ga 57 (4 O) 3.53 -0.05 0.22", "O 119 (InGaZn) 3.61 0.23 0.51", "O 133 (In2Ga2) 3.65 0.70 0.14", "O 135 (InGa3) 3.70 1.08 0.56", "Ga 56 (4 O) 3.74 0.25 0.04", "O 103 (Ga2Zn) 3.86 0.14 0.17", "Ga 46 (4 O) 3.88 0.19 0.01", "O 163 (InGa2Zn) 3.95 -0.17 0.09", "O 127 (Ga3) 4.00 0.10 -0.01"]}, "initial-state_shifts_in_r²SCAN_of_the_cell's_101_O_other_than_a_hydroxyl's": {"mean_change_from_the_perfect_film_of_the_13_within_4_Å_eV": 0.15, "greatest_eV": {"here": 1.25, "at_the_same_sites_in_the_perfect_film": 1.29}, "number_over_+0.8_eV": {"here": 2, "at_the_same_sites_in_the_perfect_film": 1}}, "rough_addition_to_the_shifts_beside_the_defect_if_it_were_alone,_with_no_background_or_free_carriers,_as_a_point_charge_in_the_film's_calculated_static_permittivity_eV": 0.22, "mean_seconds_for_one_hole_on_16_vCPUs,_with_the_last_two_starting_from_r²SCAN's_orbitals": {"the start in PBEsol": 240, "r²SCAN": 350, "LAK": 328, "HSE06": 2683}, "run_times": ["r²SCAN ground state, with core levels and field gradients, in VASP, 2 runs (174 to 175 atoms): 631 to 726 s each on 16 vCPUs (AMD EPYC).", "single points with a core hole in r²SCAN, then LAK, then HSE06, in VASP, 2 runs (175 atoms): 2,987 to 4,217 s each on 16 vCPUs (AMD EPYC).", "LAK ground state, with core levels and field gradients, in VASP (175 atoms): 868 s on 16 vCPUs (AMD EPYC).", "HSE06 ground state, with core levels and field gradients, in VASP (175 atoms): 3,029 s on 16 vCPUs (Intel Xeon)."]}